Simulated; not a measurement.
{"formula": "Zn4Be3Si3O12S", "space_group": "P-43n", "property": "phonon spectrum", "method": {"name": "harmonic phonons by finite displacements in r²SCAN", "program": "The DFT code for the forces and phonopy 4.13 for the interpolation, with our own scripts for the force constants and sums", "known_error": "In our tests of r²SCAN on insulators without moments, the highest optical frequency at Γ, without any longitudinal shift, was typically 1.3% from the measured one (91 crystals) and the entropy at 298 K 1.2% (62), with nine in ten within about 6 and 4%, but one soft polar mode was 30% too low."}, "notes": ["The force constants are from frozen waves at 4 distinct wavevectors, on a superlattice that is at least 16 Å across.", "The LO–TO splitting is from Born charges and ε∞ found by perturbation theory with r²SCAN.", "The optical frequencies at Γ are without the shift of the longitudinal modes.", "The sums over the modes are given whether or not the crystal survives to each temperature, and leave out anharmonicity and thermal expansion.", "An instability between the calculated wavevectors could be missed, as could a weak one to a uniform strain.", "The Debye temperature is that of a Debye spectrum with the same mean frequency, and can lie far from the usual one, which rests on the sound waves.", "The dispersion's lines are in the reciprocal axes of the conventional cell, and run from Γ up to the wave that doubles the primitive cell. A point with * is interpolated, which is least sure for the lowest branches, and can make a real mode imaginary. At ζ = 0 the longitudinal modes have their shift for that direction. Only the lowest and the highest modes are listed, and … stands for the rest.", "The remaining notes are on the crystal's structure and ground state.", "The gap in r²SCAN is typically 20 to 30% too narrow, by our tests."], "values": {"has_imaginary_modes": false, "highest_frequency_cm-1": 1035, "optical_frequencies_at_gamma_cm-1": [100, 100, 100, 129, 129, 129, 132, 132, 132, 140, 140, 140, 142, 142, 142, 169, 169, 169, 171, 171, 177, 177, 177, 177, 177, 196, 210, 210, 210, 211, 230, 230, 230, 240, 240, 244, 247, 247, 247, 279, 279, 279, 303, 303, 303, 305, 305, 305, 310, 310, 327, 332, 332, 332, 351, 351, 351, 373, 373, 373, 380, 380, 380, 388, 414, 414, 414, 446, 446, 469, 469, 469, 520, 520, 520, 531, 531, 531, 540, 540, 540, 558, 558, 576, 576, 576, 621, 631, 631, 631, 639, 639, 641, 707, 707, 731, 731, 731, 750, 750, 750, 768, 768, 768, 773, 778, 778, 778, 787, 787, 787, 887, 914, 914, 914, 916, 916, 916, 931, 931, 931, 936, 936, 939, 952, 952, 952, 959, 959, 959, 979, 979, 1014, 1014, 1014], "highest_longitudinal_frequency_at_gamma_cm-1": 1035, "frequencies_at_zone_boundary_cm-1": {"X": [78, 78, 81, 81, 115, 115, 122, 122, 127, 127, 135, 135, 135, 135, 141, 141, 149, 149, 161, 161, 168, 168, 171, 171, 173, 173, 174, 174, 178, 178, 217, 217, 218, 218, 220, 220, 248, 248, 250, 250, 270, 270, 271, 271, 300, 300, 304, 304, 305, 305, 307, 307, 312, 312, 334, 334, 335, 335, 343, 343, 374, 374, 388, 388, 390, 390, 400, 400, 409, 409, 454, 454, 462, 462, 494, 494, 512, 512, 528, 528, 535, 535, 559, 559, 566, 566, 568, 568, 603, 603, 629, 629, 639, 639, 643, 643, 715, 715, 728, 728, 747, 747, 748, 748, 748, 748, 771, 771, 788, 788, 793, 793, 793, 793, 904, 904, 914, 914, 924, 924, 925, 925, 927, 927, 933, 933, 947, 947, 954, 954, 969, 969, 981, 981, 1007, 1007, 1026, 1026], "M": [89, 89, 91, 94, 104, 104, 105, 110, 121, 132, 132, 134, 136, 145, 145, 150, 151, 151, 154, 160, 161, 161, 171, 173, 178, 181, 183, 183, 183, 189, 200, 200, 204, 210, 219, 219, 238, 248, 248, 264, 268, 268, 286, 294, 294, 297, 300, 301, 306, 306, 307, 310, 310, 320, 325, 325, 334, 334, 344, 344, 370, 376, 384, 384, 390, 397, 401, 410, 418, 418, 442, 442, 449, 476, 489, 489, 510, 514, 514, 533, 533, 547, 547, 553, 553, 575, 598, 598, 600, 607, 618, 628, 628, 632, 638, 648, 700, 721, 732, 732, 740, 745, 745, 746, 757, 760, 762, 767, 767, 771, 795, 795, 808, 808, 900, 910, 916, 916, 918, 921, 921, 923, 927, 931, 941, 944, 944, 951, 953, 953, 966, 966, 974, 988, 994, 1003, 1031, 1031], "R": [107, 107, 107, 107, 107, 107, 110, 110, 110, 110, 115, 115, 115, 115, 115, 115, 173, 173, 173, 173, 173, 173, 175, 175, 175, 175, 175, 175, 195, 195, 204, 204, 204, 204, 240, 240, 240, 240, 240, 240, 264, 264, 300, 300, 300, 300, 300, 300, 306, 306, 306, 306, 306, 306, 320, 320, 320, 320, 363, 363, 376, 376, 376, 376, 376, 376, 432, 432, 432, 432, 432, 432, 484, 484, 484, 484, 484, 484, 500, 500, 548, 548, 548, 548, 598, 598, 598, 598, 598, 598, 628, 628, 628, 628, 628, 628, 729, 729, 729, 729, 729, 729, 761, 761, 761, 761, 761, 761, 769, 769, 769, 769, 817, 817, 916, 916, 916, 916, 916, 916, 933, 933, 933, 933, 933, 933, 938, 938, 938, 938, 995, 995, 995, 995, 995, 995, 1003, 1003]}, "dispersion_cm-1": {"(ζ, 0, 0)": {"ζ = 0": [0, 0, 0, 100, 100, 100, 129, 129, 129, 132, 132, 132, 140, 140, 140, 142, 142, 142, 169, 169, 170, 171, 171, 177, 177, 177, 177, 192, 196, 210, 210, 210, "…", 952, 952, 959, 959, 959, 979, 979, 1014, 1014, 1014, 1035], "ζ = 1/4*": [43, 43, 74, 99, 99, 104, 123, 123, 130, 132, 133, 133, 134, 134, 138, 144, 147, 147, 167, 169, 169, "…", 979, 980, 1011, 1011, 1017, 1032], "ζ = 1/2": [78, 78, 81, 81, 115, 115, 122, 122, 127, 127, 135, 135, 135, 135, 141, 141, 149, 149, 161, 161, 168, 168, 171, 171, 173, 173, 174, 174, 178, 178, "…", 954, 954, 969, 969, 981, 981, 1007, 1007, 1026, 1026]}, "(ζ, ζ, 0)": {"ζ = 0": [0, 0, 0, 100, 100, 100, 129, 129, 129, 132, 132, 132, 140, 140, 140, 142, 142, 142, 169, 169, 170, 171, 171, 177, 177, 177, 177, 192, 196, 210, 210, 210, "…", 952, 952, 959, 959, 959, 979, 979, 1014, 1014, 1014, 1035], "ζ = 1/4*": [53, 59, 93, 101, 105, 111, 115, 122, 123, 126, 129, 133, 135, 136, 137, "…", 983, 1005, 1008, 1022, 1031], "ζ = 1/2": [89, 89, 91, 94, 104, 104, 105, 111, 121, 132, 132, 134, 136, 145, 145, 150, 151, 151, 154, 160, "…", 974, 988, 994, 1003, 1031, 1031]}, "(ζ, ζ, ζ)": {"ζ = 0": [0, 0, 0, 100, 100, 100, 129, 129, 129, 132, 132, 132, 140, 140, 140, 142, 142, 142, 169, 169, 170, 171, 171, 177, 177, 177, 177, 192, 196, 210, 210, 210, "…", 952, 952, 959, 959, 959, 979, 979, 1014, 1014, 1014, 1035], "ζ = 1/4*": [66, 66, 97, 97, 115, 116, 116, 118, 121, 126, 126, 130, 132, 134, 134, 147, 147, 149, 160, 160, 167, 167, 174, 174, "…", 969, 984, 984, 1005, 1005, 1022, 1026], "ζ = 1/2": [107, 107, 107, 107, 107, 107, 110, 110, 110, 110, 115, 115, 115, 115, 115, 115, 173, 173, 173, 173, 173, 173, 175, 175, 175, 175, 175, 175, 195, 195, 204, 204, 204, 204, 240, 240, 240, 240, 240, 240, 264, 264, 300, 300, 300, 300, 300, 300, 306, 306, 306, 306, 306, 306, 320, 320, 320, 320, 363, 363, 376, 376, 376, 376, 376, 376, 432, 432, 432, 432, 432, 432, "…", 916, 916, 916, 916, 916, 916, 933, 933, 933, 933, 933, 933, 938, 938, 938, 938, 995, 995, 995, 995, 995, 995, 1003, 1003]}}, "density_of_states": {"bin_width_cm-1": 100, "percent_of_modes": [3, 19, 12, 15, 7, 9, 5, 12, 1, 14, 3]}, "mean_frequency_cm-1": 489, "mean_frequency_by_element_cm-1": {"Zn": 181, "Be": 682, "Si": 599, "O": 533, "S": 274}, "debye_temperature_of_the_mean_frequency_K": 938, "widest_gap_cm-1": 70, "branch_groups": [{"branches": 60, "range_cm-1": [0, 363], "kinetic_energy_percent": {"O": 41, "Zn": 38}}, {"branches": 36, "range_cm-1": [370, 648], "kinetic_energy_percent": {"O": 73, "Si": 14}}, {"branches": 18, "range_cm-1": [700, 817], "kinetic_energy_percent": {"Be": 64, "O": 31}}, {"branches": 24, "range_cm-1": [887, 1035], "kinetic_energy_percent": {"O": 65, "Si": 29}}], "zero_point_energy_meV_per_atom": 90.9, "vibrational_free_energy_meV_per_atom": {"50 K": 91, "100 K": 90, "200 K": 83, "298 K": 71, "600 K": 2, "1000 K": -141}, "vibrational_entropy_J_per_K_mol_atoms": {"50 K": 0.7, "100 K": 3.3, "200 K": 9.3, "298 K": 14.9, "600 K": 28.3, "1000 K": 39.9}, "isochoric_heat_capacity_J_per_K_mol_atoms": {"50 K": 1.9, "100 K": 5.9, "200 K": 11.9, "298 K": 16.0, "600 K": 21.7, "1000 K": 23.6}, "isochoric_specific_heat_at_298_K_J_per_g_K": 0.618, "mean_on_site_force_constant_N_per_m": {"Zn": 165, "Be": 265, "Si": 759, "O": 340, "S": 153}, "rms_displacement_along_one_axis_at_298_K_Å": {"Zn": 0.078, "Be": 0.075, "Si": 0.063, "O": 0.078, "S": 0.078}, "rms_displacement_along_one_axis_at_0_K_Å": {"Zn": 0.042, "Be": 0.058, "Si": 0.04, "O": 0.054, "S": 0.048}}, "structure": {"cell": {"a": 8.102}, "sites": [["Zn", "8e", 0.1657, 0.1657, 0.1657], ["Be", "6c", 0.25, 0.5, 0], ["Si", "6d", 0.25, 0, 0.5], ["O", "24i", 0.0941, 0.3622, 0.6378], ["S", "2a", 0, 0, 0]], "relaxed_in": "r²SCAN", "starting_structure": "a calculated one from the Materials Project"}, "ground_state": {"method": "r²SCAN", "program": "dft", "energy_above_hull_meV_per_atom": 0, "magnetic_order": "none"}, "notes_on_the_results": {"notes": ["The zone's boundary is listed only where a wave doubles the cell. The softest mode there has 55% of its kinetic energy on Zn, 24% on O and 11% on Si, and moves the atoms mostly across the wavevector."]}, "run_times": {"this_property": ["r²SCAN single point (46 atoms, 16 k-points): 21 s on 4 vCPUs (AMD EPYC).", "r²SCAN single point, 56 runs: from 11 s (46 atoms, 16 k-points) to 35 s (92 atoms, 8 k-points) on 16 vCPUs, summing to 17 min.", "r²SCAN DFPT permittivity and Born charges with their ground state (46 atoms, 3×3×3 k-mesh, further k-points of its own for the field's response): 18 s on 16 vCPUs (AMD EPYC).", "phonopy, phonon spectrum and thermal properties from given force constants (46 atoms): 7 s on 4 vCPUs (AMD EPYC).", "phonopy, phonon density of states from given force constants (46 atoms): 3 s on 4 vCPUs (AMD EPYC).", "phonopy, phonon dispersion from given force constants (46 atoms): 3 s on 4 vCPUs (AMD EPYC).", "Together these used 4.7 vCPU-hours."]}}